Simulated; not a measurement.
{"formula": "TbN", "space_group": "Fm-3m", "property": "the elastic constants, and the bulk, shear and Young's moduli, in a hybrid", "method": {"name": "small strains in a hybrid, starting from the crystal as relaxed in B3LYP", "program": "dft", "run_in": "B3LYP", "as_run": ["The DFT code strained the relaxed crystal in B3LYP. Its stresses are corrected for a coarse k-mesh by runs of r²SCAN."], "in_general": "The crystal is strained slightly along each independent direction, in the hybrid that relaxed it and its own magnetic order. Each cell's atoms are relaxed on a coarse k-mesh, and r²SCAN's change of stress on a fine one corrects for that, except in a magnetic or correlated insulator, or where a strain nearly closes r²SCAN's gap. The moduli are Hill's means at 0 K. The DFT code relaxes the crystal and each strained cell's atoms, and gives the stresses. Our own scripts combine them and fit the constants.", "caveats": ["Those differ slightly, which adds to the error of any difference between the runs, and can by itself fail a check.", "Our PAW files hold the 4f electrons of Tb in the core, as those of a trivalent ion, so its 4f moments and levels are left out unless a method treats that shell by name."]}, "notes": ["The DFT code strained the relaxed crystal in B3LYP. Its stresses are corrected for a coarse k-mesh by runs of r²SCAN."], "structure": {"cell": {"a": 4.969}, "sites": [["Tb", "4a", 0, 0, 0], ["N", "4b", 0.5, 0.5, 0.5]], "relaxed_in": "B3LYP", "starting_structure": "a measured one from the Crystallography Open Database"}, "values": {"bulk_modulus_in_GPa": 162, "shear_modulus_in_GPa": 122, "Young's_modulus_in_GPa": 293}, "notes_on_the_results": {"notes": ["Elastic constants in GPa (atoms relaxed under strains of about 1%): C₁₁ = 315, C₁₂ = 85.3, C₄₄ = 128.", "A polycrystal, by Hill's mean: bulk modulus 162 GPa, shear modulus 122 GPa, Young's modulus 293 GPa, Poisson's ratio 0.20.", "Held at B3LYP's lattice and not its own, and with its atoms relaxed, r²SCAN gives a bulk modulus of 153 GPa and a shear modulus of 121 GPa."]}, "run_times": {"this_calculation": ["r²SCAN relaxation in a fixed cell for the elastic constants (2 atoms, 23×23×23 k-mesh, 1 step): 8 s on 4 vCPUs (AMD EPYC).", "r²SCAN relaxation in a fixed cell for the elastic constants, 2 runs (2 atoms, 23×23×23 k-mesh, 1 step): 10 to 17 s each on 16 vCPUs (Intel Xeon).", "B3LYP relaxation in a fixed cell for the elastic constants, 2 runs (2 atoms, 6×6×6 k-mesh, 1 step): 5 to 15 s each on 16 vCPUs (AMD EPYC).", "r²SCAN single point for the elastic constants, 2 runs (2 atoms, 6×6×6 k-mesh): 4 s each on 4 vCPUs (AMD EPYC).", "r²SCAN single point for the elastic constants, 2 runs (2 atoms, 23×23×23 k-mesh): 13 s each on 4 vCPUs (AMD EPYC).", "Together these used 15 vCPU-minutes."]}}